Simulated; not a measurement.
{"material": "Ta₅As₄ on c-BN(001)", "family": "contacts to nitride semiconductors", "design": {"semiconductor": "c-BN", "face": "(001)", "contact": "Ta5As4"}, "name": "Ta₅As₄ on c-BN(001)", "semiconductor": "c-BN", "semiconductor_face": "(001)", "contact": "Ta5As4", "contact_structure": "relaxed from COD 8104117", "contact_space_group": "I4/m", "spin": "none, so any magnetic order is left out", "terminating_element": null, "segregated_element": null, "method": "Periodic cells of alternating semiconductor and contact, each with two interfaces and its own orientation of the contact, which takes the strain. The learned potential PET-MAD chose each cell's endings and arrangement. Our DFT code then relaxed all but the semiconductor's middle in r²SCAN (PAW, 480 eV). A barrier joins r²SCAN's Fermi level to the bulk's HSE06 band edges through the electrostatic potential in that middle, with spin–orbit coupling in the valence edge. It and the interface energy are means of the cell's two interfaces. The interface energy is against the bulk semiconductor and the strained contact, whose strain energy is the learned potential's, at the chemical potentials given, which are in the middle of any range that is left free, and against the pure element for any added atoms. That with no reservoir has each cell at the potentials that favour it least, of those that the two crystals allow. A relaxation has settled once its forces are under 0.12 eV/Å and the next step promises under 0.03 eV, or once they are under 0.35 eV/Å and two steps have gained under 0.03 eV.", "check_against_measurements": {"summary": "This method failed its comparison with measurements on such contacts. Against published electron barriers of 13 contacts on GaN and AlN, it was 1.16 eV off (root mean square), though studies of n-type and p-type layers differ by more than that among themselves. Within one study, the difference between two contacts was 1.00 eV off, which is worse than the 0.42 eV of predicting none. AlGaN₂, BN, most compounds and interface energies are unchecked. That comparison came before the search was made to favour stoichiometric faces, and a rerun of most of its cases was still worse than predicting none. The calculated gaps of GaN and AlN are 3.15 and 5.61 eV, against a measured 3.43 (Liu et al., MRS Proceedings) and 6.02 (Physical Review B 82, 075208, 2010). So these values are this method's, and aren't known to be a real contact's.", "properties": {}}, "notes": ["with one cell, the barrier is that of the arrangement found, and another search could give a different one", "arsenic's chemical potential is against its layers as r²SCAN relaxed them, which lie much further apart than in grey arsenic", "every interface is clean and at 0 K; the search lets the outer 3 to 4 Å of each crystal mix, which for a reactive metal can take up most or all of the contact, as that may be only 11 Å thick", "the search is short and can miss the lowest arrangement, and the barriers have no image lowering or band bending", "the k-mesh is shifted to leave out the zone's centre, so states at a band's very edge aren't sampled; a negative barrier means that the Fermi level lies in the band, and its size is rough", "VASP supplied the band edges' small steps from the k-mesh to the true extrema, and the spin–orbit shift", "in choosing the cells, any more or less N than a stoichiometric face has was priced at whichever end of the semiconductor's range of chemical potentials favours it least"], "electron_barrier_eV": 3.22, "hole_barrier_eV": 2.56, "hse06_band_gap_eV": 5.78, "interface_energy_J_per_m2": 4.16, "interface_energy_with_no_reservoir_J_per_m2": 4.53, "values_are": "means over the cells", "cells_without_a_result": 0, "barrier_standard_error_eV": 0.27, "barrier_standard_error_is": "from the 0.27 eV by which such a contact's cells usually scatter", "chemical_potentials_against_the_elements_eV": {"B": -1.32, "N": -1.32, "Ta": -0.54, "As": -0.67}, "cells": [{"contact_face": "(101)", "contact_strains_percent": [3.9, -1.9], "area_angstrom2": 52.2, "formula": "As16B72N73Ta18", "electron_barrier_eV": 3.22, "hole_barrier_eV": 2.56, "interface_energy_J_per_m2": 4.16, "rough_electron_barriers_at_the_semiconductors_upper_and_lower_faces_from_the_field_in_its_middle_eV": [3.14, 3.31], "k_mesh": [4, 4, 1], "largest_force_eV_per_angstrom": 0.219, "relaxation_settled": true, "thickest_mixed_layer_angstrom": 0.0, "contact_atoms": 34, "contact_atoms_over_3.6_angstrom_from_the_semiconductors": 19, "structure_from_the_learned_potential": {"lattice_angstrom": [[5.11, 5.11, 0.0], [-5.11, 5.11, 0.0], [1.105, 1.748, 29.283]], "species": ["As", "Ta", "As", "Ta", "Ta", "As", "Ta", "As", "Ta", "As", "N", "N", "N", "N", "B", "B", "B", "B", "B", "B", "B", "B", "N", "N", "N", "N", "N", "N", "N", "N", "B", "B", "B", "B", "B", "B", "B", "B", "N", "N", "N", "N", "N", "N", "N", "N", "B", "B", "B", "B", "B", "B", "B", "B", "N", "N", "N", "N", "N", "N", "N", "N", "B", "B", "B", "B", "B", "B", "B", "B", "N", "N", "N", "N", "N", "N", "N", "N", "B", "B", "B", "B", "B", "B", "B", "B", "N", "N", "N", "N", "N", "N", "N", "N", "B", "B", "B", "B", "B", "B", "B", "B", "N", "N", "N", "N", "N", "N", "N", "N", "B", "B", "B", "B", "B", "B", "B", "B", "N", "N", "N", "N", "N", "N", "N", "N", "B", "B", "B", "B", "B", "B", "B", "B", "N", "N", "N", "N", "N", "N", "N", "N", "B", "B", "B", "B", "B", "B", "B", "B", "N", "N", "N", "N", "N", "As", "Ta", "Ta", "As", "Ta", "As", "As", "As", "Ta", "Ta", "Ta", "Ta", "As", "As", "Ta", "As", "As", "Ta", "Ta", "Ta", "Ta", "As", "As", "Ta"], "cartesian_positions_angstrom": [[1.314, 5.697, -12.007], [2.334, 3.454, -11.269], [-1.952, 3.61, -11.184], [0.509, 7.973, -11.087], [-3.48, 5.451, -10.015], [4.109, 5.004, -10.024], [-0.113, 4.992, -9.851], [1.055, 2.693, -9.071], [-1.358, 7.554, -9.047], [1.308, 7.323, -8.637], [-1.256, 5.314, -8.15], [3.857, 4.833, -8.159], [1.246, 5.352, -8.128], [-3.813, 5.039, -8.111], [2.564, 5.086, -7.339], [0.017, 10.138, -7.307], [-2.541, 5.116, -7.299], [-0.005, 5.193, -7.223], [-0.392, 2.558, -7.132], [-2.183, 2.547, -7.122], [-0.231, 7.653, -7.065], [-2.286, 7.663, -7.032], [-0.012, 1.26, -6.363], [-0.018, 3.858, -6.344], [-2.524, 3.844, -6.324], [2.531, 3.84, -6.316], [2.599, 6.363, -6.32], [-2.569, 6.388, -6.29], [0.002, 8.932, -6.278], [-0.015, 6.396, -6.232], [1.26, 1.282, -5.43], [1.263, 3.833, -5.427], [-3.814, 3.826, -5.417], [3.844, 6.355, -5.403], [1.304, 6.394, -5.403], [-1.278, 3.864, -5.394], [3.834, 3.855, -5.377], [-1.286, 6.373, -5.352], [-3.836, 5.11, -4.514], [1.263, 2.558, -4.521], [1.275, 5.112, -4.515], [-1.27, 2.555, -4.518], [1.296, 7.667, -4.51], [-1.288, 7.67, -4.494], [-1.28, 5.11, -4.482], [3.836, 5.108, -4.492], [5.119, 5.109, -3.605], [0.004, 2.554, -3.616], [-2.55, 2.555, -3.613], [-2.563, 5.11, -3.604], [2.543, 2.56, -3.608], [2.547, 5.107, -3.609], [0.006, 5.111, -3.604], [0.008, 7.667, -3.608], [0.0, 1.278, -2.71], [0.0, 3.832, -2.71], [-2.555, 3.832, -2.71], [-2.555, 6.387, -2.71], [2.555, 3.832, -2.71], [2.555, 6.387, -2.71], [0.0, 6.387, -2.71], [0.0, 8.942, -2.71], [-3.832, 3.832, -1.807], [1.278, 1.278, -1.807], [3.832, 6.387, -1.807], [-1.278, 3.832, -1.807], [-1.278, 6.387, -1.807], [3.832, 3.832, -1.807], [1.278, 3.832, -1.807], [1.278, 6.387, -1.807], [-3.832, 5.11, -0.903], [1.278, 2.555, -0.903], [-1.278, 2.555, -0.903], [-1.278, 5.11, -0.903], [-1.278, 7.665, -0.903], [3.832, 5.11, -0.903], [1.278, 5.11, -0.903], [1.278, 7.665, -0.903], [-2.555, 2.555, 0.0], [-2.555, 5.11, 0.0], [5.11, 5.11, 0.0], [0.0, 2.555, 0.0], [0.0, 5.11, 0.0], [0.0, 7.665, 0.0], [2.555, 2.555, 0.0], [2.555, 5.11, 0.0], [-2.555, 3.832, 0.903], [-2.555, 6.387, 0.903], [0.0, 1.278, 0.903], [0.0, 3.832, 0.903], [0.0, 6.387, 0.903], [0.0, 8.942, 0.903], [2.555, 3.832, 0.903], [2.555, 6.387, 0.903], [3.832, 6.387, 1.807], [-1.278, 3.832, 1.807], [-3.832, 3.832, 1.807], [1.278, 1.278, 1.807], [1.278, 3.832, 1.807], [1.278, 6.387, 1.807], [-1.278, 6.387, 1.807], [3.832, 3.832, 1.807], [-1.278, 2.555, 2.71], [-1.278, 5.11, 2.71], [-3.832, 5.11, 2.71], [1.278, 2.555, 2.71], [1.278, 5.11, 2.71], [1.278, 7.665, 2.71], [-1.278, 7.665, 2.71], [3.832, 5.11, 2.71], [5.107, 5.105, 3.606], [0.004, 2.552, 3.613], [2.554, 7.652, 3.608], [-2.558, 5.112, 3.599], [2.555, 2.552, 3.614], [2.557, 5.11, 3.618], [0.006, 5.119, 3.602], [0.001, 7.654, 3.612], [0.012, 3.846, 4.5], [-2.56, 3.835, 4.497], [-2.552, 6.388, 4.506], [-0.003, 8.936, 4.512], [2.554, 6.372, 4.522], [-0.001, 6.383, 4.524], [-0.0, 1.26, 4.517], [2.559, 3.831, 4.526], [-1.261, 3.848, 5.349], [1.261, 8.932, 5.39], [1.268, 3.856, 5.403], [-3.827, 6.374, 5.404], [-1.285, 6.384, 5.411], [3.827, 6.361, 5.419], [-1.257, 8.946, 5.418], [1.287, 6.371, 5.434], [-1.278, 2.578, 6.239], [-1.29, 5.122, 6.291], [1.289, 7.653, 6.309], [1.261, 2.532, 6.318], [-3.823, 5.12, 6.331], [-1.268, 7.643, 6.354], [1.271, 5.098, 6.372], [3.848, 5.07, 6.37], [2.543, 2.774, 7.05], [-2.533, 2.848, 7.06], [-2.54, 4.79, 7.083], [-0.08, 2.572, 7.233], [-0.058, 5.123, 7.284], [2.565, 4.968, 7.288], [0.069, 7.646, 7.328], [-5.049, 5.123, 7.352], [2.462, 3.671, 8.135], [-0.0, 6.377, 8.138], [-0.105, 1.356, 8.135], [0.263, 8.915, 8.155], [-0.266, 3.87, 8.156], [3.111, 6.461, 8.664], [-2.423, 3.843, 9.139], [1.116, 3.176, 9.537], [0.096, 8.51, 9.961], [-0.235, 5.747, 9.992], [-2.883, 6.126, 10.349], [2.308, 5.121, 10.801], [-0.935, 3.137, 11.398], [-1.635, 8.02, 11.67], [1.601, 7.426, 11.809], [-2.279, 5.021, 12.664], [0.87, 4.403, 12.892], [0.247, 9.423, 12.974], [1.942, 2.186, 13.715], [-0.351, 6.798, 13.864], [2.415, 6.287, 14.01], [-0.904, 4.179, 14.793], [3.485, 4.066, 14.84], [1.628, 8.585, 15.06], [-2.304, 6.137, 15.934], [0.933, 5.55, 16.124], [0.192, 0.355, 16.155], [1.988, 3.299, 16.936], [-0.347, 7.942, 17.125]]}, "structure_relaxed_in_r2scan": {"lattice_angstrom": [[5.11, 5.11, 0.0], [-5.11, 5.11, 0.0], [0.99, 1.861, 29.341]], "species": ["As", "Ta", "As", "Ta", "Ta", "As", "Ta", "As", "Ta", "As", "N", "N", "N", "N", "B", "B", "B", "B", "B", "B", "B", "B", "N", "N", "N", "N", "N", "N", "N", "N", "B", "B", "B", "B", "B", "B", "B", "B", "N", "N", "N", "N", "N", "N", "N", "N", "B", "B", "B", "B", "B", "B", "B", "B", "N", "N", "N", "N", "N", "N", "N", "N", "B", "B", "B", "B", "B", "B", "B", "B", "N", "N", "N", "N", "N", "N", "N", "N", "B", "B", "B", "B", "B", "B", "B", "B", "N", "N", "N", "N", "N", "N", "N", "N", "B", "B", "B", "B", "B", "B", "B", "B", "N", "N", "N", "N", "N", "N", "N", "N", "B", "B", "B", "B", "B", "B", "B", "B", "N", "N", "N", "N", "N", "N", "N", "N", "B", "B", "B", "B", "B", "B", "B", "B", "N", "N", "N", "N", "N", "N", "N", "N", "B", "B", "B", "B", "B", "B", "B", "B", "N", "N", "N", "N", "N", "As", "Ta", "Ta", "As", "Ta", "As", "As", "As", "Ta", "Ta", "Ta", "Ta", "As", "As", "Ta", "As", "As", "Ta", "Ta", "Ta", "Ta", "As", "As", "Ta"], "cartesian_positions_angstrom": [[1.338, 5.596, -11.94], [2.419, 3.369, -11.248], [-1.945, 3.491, -11.16], [0.58, 7.894, -11.045], [-3.398, 5.414, -9.963], [4.156, 4.988, -10.047], [-0.148, 4.856, -9.843], [1.078, 2.637, -9.024], [-1.316, 7.582, -9.008], [1.36, 7.309, -8.63], [-1.282, 5.35, -8.2], [3.853, 4.788, -8.178], [1.245, 5.352, -8.144], [-3.813, 5.008, -8.089], [2.555, 5.073, -7.348], [0.006, 10.132, -7.304], [-2.554, 5.121, -7.286], [-0.009, 5.202, -7.242], [-0.373, 2.56, -7.173], [-2.203, 2.544, -7.152], [-0.168, 7.651, -7.061], [-2.386, 7.661, -7.076], [-0.026, 1.258, -6.375], [-0.021, 3.858, -6.367], [-2.521, 3.839, -6.334], [2.528, 3.834, -6.324], [2.595, 6.36, -6.338], [-2.578, 6.388, -6.302], [0.006, 8.928, -6.282], [-0.014, 6.395, -6.252], [1.247, 1.282, -5.448], [1.256, 3.825, -5.444], [-3.811, 3.824, -5.425], [3.832, 6.358, -5.422], [1.303, 6.38, -5.416], [-1.278, 3.868, -5.414], [3.829, 3.849, -5.39], [-1.292, 6.383, -5.372], [-3.835, 5.113, -4.528], [1.257, 2.553, -4.526], [1.276, 5.099, -4.519], [-1.272, 2.56, -4.526], [1.296, 7.66, -4.516], [-1.288, 7.671, -4.497], [-1.287, 5.119, -4.494], [3.836, 5.107, -4.501], [5.118, 5.108, -3.611], [-0.009, 2.555, -3.618], [-2.546, 2.555, -3.615], [-2.567, 5.11, -3.608], [2.542, 2.558, -3.611], [2.55, 5.108, -3.61], [0.0, 5.11, -3.608], [0.006, 7.666, -3.609], [0.0, 1.278, -2.71], [0.0, 3.832, -2.71], [-2.555, 3.832, -2.71], [-2.555, 6.387, -2.71], [2.555, 3.832, -2.71], [2.555, 6.387, -2.71], [0.0, 6.387, -2.71], [0.0, 8.942, -2.71], [-3.832, 3.832, -1.807], [1.278, 1.278, -1.807], [3.832, 6.387, -1.807], [-1.278, 3.832, -1.807], [-1.278, 6.387, -1.807], [3.832, 3.832, -1.807], [1.278, 3.832, -1.807], [1.278, 6.387, -1.807], [-3.832, 5.11, -0.903], [1.278, 2.555, -0.903], [-1.278, 2.555, -0.903], [-1.278, 5.11, -0.903], [-1.278, 7.665, -0.903], [3.832, 5.11, -0.903], [1.278, 5.11, -0.903], [1.278, 7.665, -0.903], [-2.555, 2.555, 0.0], [-2.555, 5.11, 0.0], [5.11, 5.11, 0.0], [0.0, 2.555, 0.0], [0.0, 5.11, 0.0], [0.0, 7.665, 0.0], [2.555, 2.555, 0.0], [2.555, 5.11, 0.0], [-2.555, 3.832, 0.903], [-2.555, 6.387, 0.903], [0.0, 1.278, 0.903], [0.0, 3.832, 0.903], [0.0, 6.387, 0.903], [0.0, 8.942, 0.903], [2.555, 3.832, 0.903], [2.555, 6.387, 0.903], [3.832, 6.387, 1.807], [-1.278, 3.832, 1.807], [-3.832, 3.832, 1.807], [1.278, 1.278, 1.807], [1.278, 3.832, 1.807], [1.278, 6.387, 1.807], [-1.278, 6.387, 1.807], [3.832, 3.832, 1.807], [-1.278, 2.555, 2.71], [-1.278, 5.11, 2.71], [-3.832, 5.11, 2.71], [1.278, 2.555, 2.71], [1.278, 5.11, 2.71], [1.278, 7.665, 2.71], [-1.278, 7.665, 2.71], [3.832, 5.11, 2.71], [5.109, 5.108, 3.61], [0.003, 2.551, 3.61], [2.553, 7.664, 3.611], [-2.558, 5.112, 3.605], [2.554, 2.555, 3.615], [2.556, 5.113, 3.614], [0.003, 5.117, 3.608], [0.0, 7.659, 3.614], [0.011, 3.841, 4.502], [-2.56, 3.84, 4.5], [-2.558, 6.393, 4.514], [-0.004, 8.938, 4.515], [2.556, 6.376, 4.522], [0.002, 6.386, 4.525], [-0.002, 1.266, 4.518], [2.562, 3.838, 4.521], [-1.266, 3.845, 5.37], [1.261, 8.937, 5.406], [1.275, 3.857, 5.415], [-3.834, 6.376, 5.417], [-1.286, 6.388, 5.422], [3.832, 6.366, 5.428], [-1.26, 8.954, 5.432], [1.285, 6.375, 5.443], [-1.276, 2.574, 6.245], [-1.287, 5.12, 6.291], [1.288, 7.655, 6.306], [1.258, 2.543, 6.322], [-3.821, 5.117, 6.329], [-1.276, 7.661, 6.356], [1.281, 5.1, 6.372], [3.85, 5.074, 6.375], [2.536, 2.763, 7.066], [-2.529, 2.752, 7.081], [-2.541, 4.852, 7.112], [-0.081, 2.585, 7.228], [-0.056, 5.133, 7.276], [2.578, 4.992, 7.285], [0.074, 7.657, 7.326], [-5.038, 5.132, 7.351], [2.44, 3.678, 8.144], [0.001, 6.387, 8.122], [-0.09, 1.371, 8.116], [0.291, 8.931, 8.185], [-0.288, 3.892, 8.185], [3.172, 6.464, 8.712], [-2.48, 3.885, 9.077], [1.126, 3.141, 9.541], [0.062, 8.482, 10.009], [-0.297, 5.667, 9.909], [-2.886, 6.114, 10.458], [2.175, 5.125, 10.91], [-1.03, 3.231, 11.394], [-1.717, 8.07, 11.735], [1.483, 7.424, 11.939], [-2.347, 5.067, 12.806], [0.734, 4.455, 13.011], [0.177, 9.479, 13.06], [1.855, 2.254, 13.811], [-0.442, 6.848, 14.01], [2.345, 6.32, 14.099], [-0.99, 4.17, 14.929], [3.422, 4.11, 14.952], [1.528, 8.627, 15.174], [-2.37, 6.174, 16.019], [0.834, 5.594, 16.217], [0.125, 0.433, 16.248], [1.904, 3.349, 17.035], [-0.417, 7.977, 17.221]]}}], "notes_on_the_results": {"notes": ["the search could add or remove atoms at the chemical potentials given, as if from a reservoir, and the interface energy includes what that gained; had the two crystals been their only source, with pure elements left over, the same cells would give 4.53 J/m², or less if those elements reacted in turn"]}, "run_times": ["structure search with the learned potential PET-MAD (179 atoms): 1,143 s on 16 vCPUs (AMD EPYC).", "r²SCAN relaxation in our DFT code (179 atoms): 460 s on 16 vCPUs (Intel Xeon).", "r²SCAN single point in our DFT code (179 atoms): 892 s on 16 vCPUs (Intel Xeon)."]}